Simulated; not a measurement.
{"formula": "MnPd8Zn2", "space_group": "C2/m", "property": "orbital make-up of the electronic states", "method": {"name": "r²SCAN, with Löwdin's projections of the states", "program": "our DFT code", "known_error": "In our tests on 61 crystals, our DFT code and VASP agreed within 0.05 eV on a centre and 1 point on a share nine times in ten, but another choice of orbitals often changes a share by 10 to 60% of itself, and typically moves a centre by 0.1 eV, or by 0.3 for an early metal's d and 0.7 for a metal's p."}, "notes": ["Our DFT code projects the states on free atoms' orbitals, made orthogonal by Löwdin's method, and our own script averages over energy, so counts and shares are approximate.", "A shell's centre is the mean energy of the middle 80% of its filled states, over all its element's atoms, and its marks are the means around their 10% and 90% points. Its count includes its share of the bonds, so a formally empty shell has one too.", "In our tests against measurement (in arXiv:1505.05245 and arXiv:2007.11150), r²SCAN put the d states of Zn and Cd 1.6 to 3.2 eV too high.", "Energies are from the Fermi level, and states are counted down to −12 eV, or −17 for Zn 3d. A shell may have gaps between its marks, so its centre is a mean and needn't be a level. Weight in a distant band can pull a mark far out, and the centre too.", "Densities of states are of both spins, and are converged to about 5%, except beside narrow peaks and in dips. Those at the Fermi level are averaged over about 0.1 eV, so beside a steep edge they take in its tail.", "The rest of the states lies in shells that aren't named, such as most elements' outer s, or in no orbital, as between the atoms. Most metals' empty p shells aren't projected on, so their neighbours' counts and shares take in part of that weight.", "The remaining notes are on the crystal's structure and ground state.", "A non-collinear magnetic order, of which none was calculated, may be lower.", "r²SCAN can give a metal moments that are too large, or that the real one lacks, and can choose the wrong order."], "values": {"filled_shells": {"Mn 3d": {"electrons_per_atom": 5.4, "centre_eV": -3.0, "lower_mark_eV": -4.6, "upper_mark_eV": -1.1}, "Pd 4d": {"electrons_per_atom": 9.4, "centre_eV": -2.58, "lower_mark_eV": -4.5, "upper_mark_eV": -0.7}, "Zn 3d": {"electrons_per_atom": 10.0, "centre_eV": -7.05, "lower_mark_eV": -7.2, "upper_mark_eV": -6.3}}, "states_at_the_fermi_level_per_eV_per_atom": 0.47, "mean_states_per_eV_per_atom_in_ranges_from_the_fermi_level": {"−1.5 to 0 eV": 1.4, "−0.3 to 0 eV": 0.77, "0 to 0.3 eV": 0.31, "0 to 1.5 eV": 0.33}, "shares_at_the_fermi_level_percent": {"Pd 4d": 79, "Mn 3d": 2, "the rest": 19}, "states_at_the_fermi_level_per_eV_per_atom_of_its_element": {"Mn 3d": 0.11, "Pd 4d": 0.5, "Zn 3d": 0.006}}, "structure": {"cell": {"a": 13.697, "b": 3.988, "c": 6.178, "beta": 107.5}, "sites": [["Mn", "2a", 0, 0, 0], ["Pd", "4i", 0.0993, 0, 0.4619], ["Pd", "4i", 0.1798, 0, 0.9203], ["Pd", "4i", 0.3559, 0, 0.8003], ["Pd", "4i", 0.4561, 0, 0.2702], ["Zn", "4i", 0.2762, 0, 0.3522]], "relaxed_in": "r²SCAN", "starting_structure": "a calculated one from the Alexandria database"}, "ground_state": {"method": "r²SCAN", "program": "our DFT code", "energy_above_hull_meV_per_atom": 22, "magnetic_order": "antiferromagnetic"}, "notes_on_the_results": {"notes": ["Within 1.5 eV of the Fermi level the density of states, per eV and atom and averaged over about 0.1 eV, is highest (1.92) at −1.35 eV. Within 1.5 eV of the Fermi level it is lowest (0.27) at +0.25 eV."]}, "run_times": {"this_property": ["Our DFT code, r²SCAN single point with density of states (22 atoms, 9×9×9 k-mesh, 17×17×17 k-mesh for the density of states, spin-polarised): 16 min on 16 vCPUs (Intel Xeon)."]}}